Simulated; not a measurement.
{"formula": "Ti4Pt2Ga5", "space_group": "P2/m", "property": "magnetic ground state among collinear orders", "method": {"name": "r²SCAN", "program": "dft", "known_error": "On metals with no moment on V to Ni or in an f shell in our tests, it told rightly whether a magnet has a net moment or is an antiferromagnet in 4 of 7, gave moments to 7 of 18 that have no magnetic order, and made weak magnets' moments several times too large. Its competing phases and elements may have used any of our builds. Put on one zero, their energies agreed within 0.13 meV per atom in nine of ten, but about one magnetic run in fifty ended in another state."}, "notes": ["The moments are spins alone, and a site's is that within a sphere whose radius is about 0.4 of its atom's shortest bond.", "A label such as Ti1 counts that element's sites, in the structure's order.", "The values with spin–orbit coupling rest on a further run, with no atom moved and the spins started along c. All the others leave it out.", "r²SCAN can give a metal moments that are too large, or that the real one lacks, and can choose the wrong order."], "caution": "Some of these results are doubtful; see the notes after them.", "values": {"magnetic_order": "antiferromagnetic", "kind_of_order_is_decided_in_this_method": true, "net_moment_μB_per_formula_unit": 0.0, "site_moments_μB": {"Ti1": [0.57, -0.57], "Ti2": [0.47, -0.47]}, "with_spin_orbit": {"sizes_of_spin_moments_μB": {"Ti": {"from": 0.46, "to": 0.58}}}, "without_it_on_the_same_k_points": {"sizes_of_spin_moments_μB": {"Ti": {"from": 0.46, "to": 0.58}}}, "list_of_orders": [{"order": "the ground state's order (spins opposed in all of the Ti2–Ti2 pairs at 3.15 Å, all of the Ti1–Ti1 pairs at 3.17 Å, none at 3.92 Å and none of the Ti1–Ti2 pairs at 4.10 Å)", "energy_meV_per_magnetic_atom": -12.5}, {"order": "spins opposed in all of the Ti2–Ti2 pairs at 3.15 Å, all of the Ti1–Ti1 pairs at 3.17 Å, all at 3.92 Å and none of the Ti1–Ti2 pairs at 4.10 Å", "energy_meV_per_magnetic_atom": -11.2}, {"order": "spins opposed in all of the Ti2–Ti2 pairs at 3.15 Å, all of the Ti1–Ti1 pairs at 3.17 Å, all at 3.92 Å and all of the Ti1–Ti2 pairs at 4.10 Å", "energy_meV_per_magnetic_atom": -9.6}, {"order": "spins opposed in none of the Ti2–Ti2 pairs at 3.15 Å, none of the Ti1–Ti1 pairs at 3.17 Å, none at 3.92 Å and all of the Ti1–Ti2 pairs at 4.10 Å", "energy_meV_per_magnetic_atom": 0}]}, "structure": {"cell": {"a": 6.792, "b": 2.849, "c": 9.006, "beta": 94.41}, "sites": [["Ti", "2m", 0.2264, 0, 0.5553], ["Ti", "2m", 0.3295, 0, 0.1092], ["Pt", "2n", 0.4342, 0.5, 0.3547], ["Ga", "1b", 0, 0.5, 0], ["Ga", "2n", 0.0549, 0.5, 0.3022], ["Ga", "2n", 0.3125, 0.5, 0.8422]], "relaxed_in": "r²SCAN", "starting_structure": "a calculated one from the Alexandria database"}, "ground_state": {"method": "r²SCAN", "program": "dft", "energy_above_hull_meV_per_atom": 68}, "notes_on_the_results": {"notes": ["By their coarse meshes of k-points, the list's energies can be several meV off.", "Spins are parallel out to 2.85 Å, and opposed in all of the Ti2–Ti2 pairs at 3.15 Å and in all of the Ti1–Ti1 pairs at 3.16 Å.", "This is the lowest state found from 35 collinear starts. The list's distances and energies, per Ti, are from rougher runs with fewer k-points, on the structure relaxed from parallel spins. With the two compared states relaxed and with the full k-points, this state lies 13.4 meV per Ti below the state that parallel spins led to. Some spins of a parallel start turned over by themselves, so there is no relaxed parallel state to compare with. The list leaves out further states, from −7.4 up."]}}